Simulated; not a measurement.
{"reaction": "WBr4 → WBr3 + Br", "what": "Loss of Br from tungsten tetrabromide as a radical, in the gas", "about": "Each species is calculated as one uncharged molecule in vacuum, in its lowest form found, whatever its form in a real solid, liquid or vapour. Molecules are chosen to fill series, and some have never been made.", "series": ["Loss of Br from MBr4 as a radical, in the gas", "Loss of X from WX4 as a radical, in the gas", "Loss of Br from WBrₙ as a radical, in the gas"], "method": {"program": "The DFT code, in Gaussian basis sets, with all electrons and scalar relativity (X2C).", "structures": "Shapes, conformers and spins were searched with the learned potential OrbMol-v2. The lowest few of each spin were then relaxed in PBE0-D3(BJ), which also gave the harmonic vibrations. That used x2c-TZVPPall on C and H, and the energies' basis on other atoms.", "energies": "Single points on those structures, each with a search for lower electronic states, in x2c-TZVPPall (quadruple zeta from K on) with added diffuse functions, and with no counterpoise correction. Open shells are unrestricted, and so is a singlet where that lowers it. Each species has the spin that is lowest in ωB97M-V, which is the main method. ωB97M(2) is a double hybrid. Its second-order term can fail badly for a partly filled d shell, above all in the first row.", "CCSD(T)": "On restricted Hartree–Fock orbitals, in x2c-TZVPPall, plus MP2's change on going to x2c-QZVPPall with added diffuse functions. Hf to Hg instead have cc-pwCVTZ-PP and cc-pwCVQZ-PP, with core potentials. The valence is correlated, with any shells just under it, and the rest is frozen. It isn't extrapolated to a complete basis.", "thermal_terms": "An ideal gas at 1 bar, of rigid rotors with PBE0-D3(BJ)'s unscaled harmonic vibrations. The entropy of modes under about 100 cm⁻¹ is damped by Grimme's formula. Only one conformer counts, so entropies and free energies of floppy molecules are rough. All the methods share these terms, and the spin–orbit shift.", "charges_and_bond_orders": "Intrinsic charges and spin populations come from the DFT code's own form of intrinsic atomic orbitals, and bond orders are Wiberg–Mayer indices in similar orbitals.", "spin_orbit_coupling": "Its shift is that of self-consistent two-component PBE0, in a triple-zeta basis with spin–orbit core potentials on heavy atoms. A light degenerate radical has its first-order lowering instead, and a free F, Cl or Br atom has its hydride's shift plus that lowering (an atom's from the DFT code's built-in PBE atom)."}, "check_against_measurements": "On 30 measured transition metals' bond enthalpies (nearly all to F, Cl or methyl, and none of them to Zr or Hf), ωB97M-V is off by a mean of 18 kJ/mol (4.8%), and passes the marks that were set beforehand. Its changes between like molecules are 23% off, and 47 of the 49 clear ones have the right sign. The other methods' mean errors are PBE0-D3(BJ) 3.7%, r²SCAN-D4 6.2%, ωB97M(2) 5.3%, CCSD(T) 3.8% on 25. CCSD(T)'s leaves out 1 case with a free Cu atom or opposed spins, withheld by a rule made after this check showed that such values can be far off.", "check_of_the_search": "Of 139 random reactions that were searched again, with 2.5 times the effort and other random starts, 0 of 263 species and 2 of 32 saddles came out over 4 kJ/mol lower. The largest fall in a barrier was 41 kJ/mol (13%). The reaction enthalpies moved by a mean of 0.1 kJ/mol (0.04%). That leaves out 1 whose repeat hadn't ended.", "products_less_reactants": {"enthalpy_at_298_K_kJ_per_mol": {"ωB97M-V": 295.6, "PBE0-D3(BJ)": 313.0, "r²SCAN-D4": 330.3, "ωB97M(2)": 317.2, "CCSD(T)": 307.7}, "agreement": "The 5 values agree on its sign. They span 35 kJ/mol, or 12% of ωB97M-V's.", "its_parts_kJ_per_mol": {"ωB97M-V electronic energy": 312.2, "spin–orbit shift": -15.1, "PBE0-D3(BJ) zero-point energy": -2.3, "heating to 298 K": 0.7}, "PBE0-D3(BJ)_entropy_at_298_K_J_per_mol_K": 141, "ωB97M-V_Gibbs_energy_at_1_bar_kJ_per_mol": {"298 K": 254, "500 K": 224, "700 K": 193}, "D3(BJ)_dispersion's_part_of_PBE0's_value_kJ_per_mol": 11.2}, "the_broken_bond_in_PBE0-D3(BJ)": {"ligand": "Br", "distances_Å": {"W–Br": 2.379}, "bond_order": 1.06, "relaxed_force_constant_N_per_m": 251, "ligand's_intrinsic_charge_e": -0.24, "ligand's_Bader_charge_e": -0.43, "electronic_energy_to_part_the_unrelaxed_fragments_kJ_per_mol": 365, "their_relaxation_afterwards_kJ_per_mol": {"the rest": -36, "the ligand": 0}}, "ceilings_on_the_rate": {"method": "A rough ceiling, as no path was searched: the equilibrium constant, times the rate at which the two products would rejoin if every collision of hard spheres 5 Å across did so, and at most kT/h. A barrier to rejoining, a change of spin or the need to line up makes the real rate lower, perhaps by powers of ten. It's the forward rate alone, in the high-pressure limit, so a small molecule at a reactor's pressure can be far slower, and a surface far faster. The rates aren't checked against measurements, and an error of 10 kJ/mol changes one 8-fold at 300 °C. The methods share their entropies, whose error can be tenfold too, and isn't in the spread.", "200 °C": {"log10_of_the_rate_per_s": {"ωB97M-V": -15.5, "PBE0-D3(BJ)": -17.4, "r²SCAN-D4": -19.3, "ωB97M(2)": -17.8, "CCSD(T)": -16.8}, "spread_across_methods_in_powers_of_ten": 3.8, "in_ωB97M-V": {"set_by": "the products' parting", "ΔH_kJ_per_mol": 295, "log10_of_the_prefactor_of_exp(−ΔH/RT)_per_s": 17.1}}, "300 °C": {"log10_of_the_rate_per_s": {"ωB97M-V": -9.7, "PBE0-D3(BJ)": -11.3, "r²SCAN-D4": -12.9, "ωB97M(2)": -11.7, "CCSD(T)": -10.9}, "spread_across_methods_in_powers_of_ten": 3.2, "in_ωB97M-V": {"set_by": "the products' parting", "ΔH_kJ_per_mol": 295, "log10_of_the_prefactor_of_exp(−ΔH/RT)_per_s": 17.1}}, "400 °C": {"log10_of_the_rate_per_s": {"ωB97M-V": -5.7, "PBE0-D3(BJ)": -7.1, "r²SCAN-D4": -8.4, "ωB97M(2)": -7.4, "CCSD(T)": -6.7}, "spread_across_methods_in_powers_of_ten": 2.7, "in_ωB97M-V": {"set_by": "the products' parting", "ΔH_kJ_per_mol": 294, "log10_of_the_prefactor_of_exp(−ΔH/RT)_per_s": 17.1}}}, "species": [{"species": "WBr4", "name": "tungsten tetrabromide", "formula": "Br4W", "spin": "triplet", "⟨S²⟩_in_ωB97M-V": 2.011, "spins_tried": ["singlet", "triplet"], "electronic_energies_of_other_low_spins_over_this_one_kJ_per_mol": {"broken-symmetry singlet (a mixture of spins, with ⟨S²⟩ = 1.00 in ωB97M-V)": {"ωB97M-V": 29.6, "PBE0-D3(BJ)": 31.2, "r²SCAN-D4": 35.3, "ωB97M(2)": 28.0}}, "starts_relaxed": {"by the learned potential": 22, "by DFT, until clearly higher": 10}, "in_PBE0-D3(BJ)": {"bonds_to_the_centre": [{"ligand": "Br", "count": 4, "distances_Å": {"W–Br": 2.379}, "bond_order": 1.06, "relaxed_force_constant_N_per_m": 251, "ligand's_intrinsic_charge_e": -0.24}], "angles_degrees": {"Br–W–Br": [109, 110]}, "centre's_charge_e": {"intrinsic": 0.96, "Bader": 1.73}, "centre's_intrinsic_spin_population": 1.71, "dipole_moment_D": 0.0, "highest_filled_level_eV": -6.43, "orbital_gap_eV": 3.37, "zero_point_energy_kJ_per_mol": 8.4, "entropy_at_298_K_J_per_mol_K": 412, "strongest_harmonic_infrared_bands_[cm⁻¹,km/mol]": [[286, 124]], "atoms_Å": "W 0.000 0.000 0.000; Br 0.565 -2.307 0.128; Br 0.097 0.716 -2.266; Br 1.535 1.269 1.300; Br -2.201 0.324 0.841"}}, {"species": "WBr3", "name": "tungsten tribromide", "formula": "Br3W", "spin": "quartet", "⟨S²⟩_in_ωB97M-V": 3.765, "spins_tried": ["doublet", "quartet"], "electronic_energies_of_other_low_spins_over_this_one_kJ_per_mol": {"broken-symmetry doublet (a mixture of spins, with ⟨S²⟩ = 1.60 in ωB97M-V)": {"ωB97M-V": 52.6, "PBE0-D3(BJ)": 59.4, "r²SCAN-D4": 43.6, "ωB97M(2)": 54.6}}, "starts_relaxed": {"by the learned potential": 34, "by DFT, until clearly higher": 10}, "in_PBE0-D3(BJ)": {"bonds_to_the_centre": [{"ligand": "Br", "count": 3, "distances_Å": {"W–Br": 2.38}, "bond_order": 1.03, "relaxed_force_constant_N_per_m": 247, "ligand's_intrinsic_charge_e": -0.28}], "angles_degrees": {"Br–W–Br": [120]}, "centre's_charge_e": {"intrinsic": 0.83, "Bader": 1.43}, "centre's_intrinsic_spin_population": 2.94, "dipole_moment_D": 0.0, "highest_filled_level_eV": -6.51, "orbital_gap_eV": 3.42, "zero_point_energy_kJ_per_mol": 6.1, "entropy_at_298_K_J_per_mol_K": 377, "strongest_harmonic_infrared_bands_[cm⁻¹,km/mol]": [[295, 75]], "atoms_Å": "W 0.000 0.000 0.000; Br -0.487 1.140 -2.031; Br -1.677 -0.223 1.673; Br 2.167 -0.914 0.361"}}, {"species": "Br", "name": "bromine atom", "formula": "Br", "smiles": "[Br]", "spin": "doublet", "⟨S²⟩_in_ωB97M-V": 0.752}], "run_times": ["search over shapes, conformers and spins, with the learned potential OrbMol-v2, 2 runs (4 to 5 atoms): 19 to 24 s each on 4 vCPUs (AMD EPYC).", "PBE0-D3(BJ) relaxations and vibrations, in the DFT code (5 atoms): 3,952 s on 8 vCPUs (AMD EPYC).", "single points in four functionals, with PBE0's charges and bond orders, in the DFT code, 2 runs (5 atoms): 151 to 295 s each on 8 vCPUs (AMD EPYC).", "PBE0-D3(BJ) relaxations and vibrations, in the DFT code, 2 runs (1 to 4 atoms): 7 to 4,060 s each on 4 vCPUs (AMD EPYC, Intel Xeon).", "single points in four functionals, with PBE0's charges and bond orders, in the DFT code, 3 runs (1 to 4 atoms): 12 to 533 s each on 4 vCPUs (AMD EPYC, Intel Xeon).", "PBE0 single points without and with spin–orbit coupling, in the DFT code, 3 runs (2 to 5 atoms): 3 to 159 s each on 4 vCPUs (AMD EPYC).", "CCSD(T) in a triple-zeta basis, and MP2 in a quadruple-zeta one, in the DFT code, in which at least one calculation stopped for want of memory (5 atoms): 298 s on 16 vCPUs (AMD EPYC).", "CCSD(T) in a triple-zeta basis, and MP2 in a quadruple-zeta one, in the DFT code (5 atoms): 560 s on 32 vCPUs (AMD EPYC).", "CCSD(T) in a triple-zeta basis, and MP2 in a quadruple-zeta one, in the DFT code (4 atoms): 340 s on 16 vCPUs (AMD EPYC).", "CCSD(T) in a triple-zeta basis, and MP2 in a quadruple-zeta one, in the DFT code (1 atoms): 4 s on 4 vCPUs (AMD EPYC).", "PBE0-D3(BJ) single points of the two unrelaxed fragments, in the DFT code (4 atoms): 45 s on 4 vCPUs (AMD EPYC)."]}